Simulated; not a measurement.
{"formula": "Ru0.5Co0.5", "space_group": "P6_3/mmc", "property": "random alloy", "of": {"alloy": "Ru1-xCox", "x": 0.5}, "method": {"name": "r²SCAN on a special quasirandom cell of 60 atoms, at 0 K and without the entropy of mixing", "program": "The DFT code, and icet 4.0 for the arrangement", "known_error": "In our tests on six alloys of two metals, the mixing energy missed the measured or fitted one by 17 meV per atom on average, and by 48 in Cu–Au; but only one of those (Fe–V) had Cr, Fe or Co, and in other tests the formation energies of several compounds of these metals were 100 to 200 meV per atom off."}, "notes": ["The cell's spins were started in the ferromagnetic order that was found for Co. No other start was tried, so a lower state may exist, and a real alloy's spins may be disordered. The mixing energy is taken from each end member's own lowest state, which for Ru has no moments.", "In our tests on metals, r²SCAN made strong magnets' moments 14% too large on average, and gave moments to many that have no magnetic order, which can also shift a mixing energy.", "Spin–orbit coupling is left out, though it is strong on Ru, and can change or remove the moments, and with them the order and any gap.", "The distances are means over each shared site's 12 nearest atoms.", "The formation energy is relative to ferromagnetic fcc Co (lower in r²SCAN than its usual form) and hcp Ru.", "r²SCAN puts the magnetic metals Cr, Fe and Co too low in energy beside many of their compounds, so one that has been made can seem unstable, most of all where that element is among its competing phases. In our tests, the formation energies of CoSb, Co₂P, Zr₂Co, HfCo₂, FeGe, FeSi and Cr₃Si lay about 0.1 to 0.2 eV per atom above measured ones, but those of Pt's alloys with Cr or Fe (CrPt₃, FePt, FePt₃ and Fe₃Pt) lay about as far below."], "structure": {"cell": {"a": 2.608, "c": 4.153}, "sites": [[{"Ru": 0.5, "Co": 0.5}, "2c", "1/3", "2/3", 0.25]], "relaxed_in": "r²SCAN", "starting_structure": "one between the relaxed Ru and Co, both begun in the structure of Ru, which is a measured one from the Crystallography Open Database"}, "values": {"mixing_energy_meV_per_atom": 158.2, "interaction_parameter_eV_per_shared_site": 0.633, "formation_energy_eV_per_atom": 0.173, "net_spin_moment_μB_per_atom": 0.88, "mean_sizes_of_spin_moments_in_atomic_spheres_μB": {"Co": 1.8, "Ru": 0.13}, "density_g_per_cm3": 10.86, "volume_Å3_per_atom": 12.23, "volume_above_vegards_law_percent": 1.9, "mean_nearest_neighbour_distances_Å": {"Ru–Ru": 2.6, "Ru–Co": 2.6, "Co–Co": 2.55}}, "ground_state": {"method": "r²SCAN", "program": "dft", "energy_above_hull_meV_per_atom": 173}, "notes_on_the_results": {"notes": ["Among measured and predicted phases the hull is of Co in its lowest form and Ru in its lowest form, and lies 15 meV per atom below the end members in this structure, from which the mixing energy is taken.", "The mixing energy takes the end members on their usual meshes, and would be 158.5 meV per atom with them on the cell's own k-points. In our tests on small cells of metals, the k-points left errors of up to 4 meV per atom in the mixing energy.", "The structure is the supercell's average, in Ru's symmetry, and the atoms lie up to 0.10 Å from its sites. A learned potential took the relaxation's first steps, and DFT finished it.", "Another structure of this formula, one from the Materials Project in space group P-6m2, lies 25 meV per atom above the crystal."]}, "run_times": {"this_property": ["r²SCAN single point, 19 runs: from 2 s (2 atoms, 486 k-points, spin-polarised) to 43 s (2 atoms, 4,500 k-points) on 4 vCPUs (AMD EPYC), summing to 3.9 min.", "r²SCAN single point, 4 runs (spin-polarised): from 7 s (4 atoms, 1,944 k-points, light settings) to 59 s (2 atoms, 4,500 k-points) on 16 vCPUs, summing to 91 s.", "r²SCAN single point (60 atoms, 150 k-points, spin-polarised): 49 min on 32 vCPUs (AMD EPYC).", "r²SCAN relaxation, 6 runs: from 18 s (2 atoms, 3,888 k-points, 4 steps) to 41 s (2 atoms, 5,200 k-points, spin-polarised, 6 steps) on 4 vCPUs, summing to 2.9 min.", "r²SCAN relaxation, 3 runs (spin-polarised): from 38 s (2 atoms, 12,393 k-points, 7 steps) to 1.9 h (60 atoms, 4×4×4 k-mesh, 6 steps) on 16 vCPUs (AMD EPYC), summing to 1.9 h.", "r²SCAN single point with band energies, 2 runs (2 atoms): 9 s (2,025 k-points, bands at 549 k-points) and 23 s (12,393 k-points, bands at 638 k-points, spin-polarised) on 4 vCPUs (AMD EPYC).", "The learned potential PET-OMat, first guess at the structure, which DFT may not use (2 atoms): 10 s on 4 vCPUs (Intel Xeon).", "The learned potential PET-OMat, relaxations of the shaken end members, with the choice of their supercell (60 atoms): 15 s on 4 vCPUs (Intel Xeon).", "icet and the learned potential PET-OMat, search for a special quasirandom structure, and its relaxation to start DFT from (60 atoms): 17 s on 4 vCPUs (Intel Xeon).", "Together these used 58 vCPU-hours.", "Its runs, timed or not, include those on its pure end members."]}}